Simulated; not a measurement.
{"reaction": "MoO(OiPr)4 → Mo(O)H(OiPr)3 + Me2CO", "what": "β-Hydride elimination from OiPr in tetraisopropoxooxomolybdenum, in the gas", "ligands": {"OiPr": "isopropoxo"}, "about": "Each species is calculated as one uncharged molecule in vacuum, in its lowest form found, whatever its form in a real solid, liquid or vapour. Molecules are chosen to fill series, and some have never been made.", "series": ["β-Hydride elimination from X in Mo(O)X4, in the gas"], "method": {"program": "The DFT code, in Gaussian basis sets, with all electrons and scalar relativity (X2C).", "structures": "Shapes, conformers and spins were searched with the learned potential OrbMol-v2. The lowest few of each spin were then relaxed in PBE0-D3(BJ), which also gave the harmonic vibrations. That used x2c-TZVPPall on C and H, and the energies' basis on other atoms.", "energies": "Single points on those structures, each with a search for lower electronic states, in x2c-TZVPPall (quadruple zeta from K on) with added diffuse functions, and with no counterpoise correction. Open shells are unrestricted, and so is a singlet where that lowers it. Each species has the spin that is lowest in ωB97M-V, which is the main method. ωB97M(2) is a double hybrid.", "thermal_terms": "An ideal gas at 1 bar, of rigid rotors with PBE0-D3(BJ)'s unscaled harmonic vibrations. The entropy of modes under about 100 cm⁻¹ is damped by Grimme's formula. Only one conformer counts, so entropies and free energies of floppy molecules are rough. All the methods share these terms, and the spin–orbit shift.", "charges_and_bond_orders": "Intrinsic charges and spin populations come from the DFT code's own form of intrinsic atomic orbitals, and bond orders are Wiberg–Mayer indices in similar orbitals.", "spin_orbit_coupling": "Its shift is that of self-consistent two-component PBE0, in a triple-zeta basis with spin–orbit core potentials on heavy atoms. A light degenerate radical has its first-order lowering instead, and a free F, Cl or Br atom has its hydride's shift plus that lowering (an atom's from the DFT code's built-in PBE atom)."}, "check_against_measurements": "This kind of step is unchecked, as the check had no such case. On 16 measured enthalpies of reductive elimination (of H2, CH4, SiH4 or a halogen, mostly from groups 13 and 14), ωB97M-V is off by a mean of 11 kJ/mol (3.7%), and passes the marks that were set beforehand.", "check_of_the_search": "Of 139 random reactions that were searched again, with 2.5 times the effort and other random starts, 0 of 263 species and 2 of 32 saddles came out over 4 kJ/mol lower. The largest fall in a barrier was 41 kJ/mol (13%). The reaction enthalpies moved by a mean of 0.1 kJ/mol (0.04%). That leaves out 1 whose repeat hadn't ended.", "products_less_reactants": {"enthalpy_at_298_K_kJ_per_mol": {"ωB97M-V": 124.3, "PBE0-D3(BJ)": 129.9, "r²SCAN-D4": 138.2, "ωB97M(2)": 134.3}, "agreement": "The 4 values agree on its sign. They span 14 kJ/mol, or 11% of ωB97M-V's.", "its_parts_kJ_per_mol": {"ωB97M-V electronic energy": 139.5, "spin–orbit shift": 0.0, "PBE0-D3(BJ) zero-point energy": -17.3, "heating to 298 K": 2.2}, "PBE0-D3(BJ)_entropy_at_298_K_J_per_mol_K": 211, "ωB97M-V_Gibbs_energy_at_1_bar_kJ_per_mol": {"298 K": 62, "500 K": 18, "700 K": -24}, "D3(BJ)_dispersion's_part_of_PBE0's_value_kJ_per_mol": 27.4}, "barrier": {"path": "One step, in the reactant's spin, in which a hydrogen moves from the ligand's β carbon to the centre, through a four-membered ring. No other mechanism was searched, and one may be faster.", "search": "It's the lowest found in 48 tries with the learned potential OrbMol-v2, refined in ωB97M-V. Only the potential's own saddle, which lies close by, was followed downhill to both sides.", "check_against_measurements": "This reaction counts as unchecked, as the check had too few cases like it. A check on 9 measured activation energies (of β-hydride elimination from alkyls of B, Al and Ga, and of the decay of SiH4, Si2H6 and GeH4) missed its marks, as only 5 gave a saddle in PBE0. With ωB97M-V added for such saddles, 9 of the same cases give one, and ωB97M-V is off by a mean of 10 kJ/mol (6.3%), and most on Si2H6, whose saddle lies under its products. Its changes between like molecules are 83% off, and too few are clear for a verdict.", "notes": ["PBE0-D3(BJ) gave no saddle here that could be followed down to both sides, so for this barrier the structures and vibrations of the saddle and the reactants are ωB97M-V's."], "from_the_separate_reactants_to_the_saddle_without_tunnelling": {"enthalpy_at_298_K_kJ_per_mol": {"ωB97M-V": 160.7, "PBE0-D3(BJ)": 168.4, "r²SCAN-D4": 156.0, "ωB97M(2)": 159.3}, "agreement": "The 4 values agree on its sign. They span 12 kJ/mol, or 8% of ωB97M-V's.", "its_parts_kJ_per_mol": {"ωB97M-V electronic energy": 173.5, "spin–orbit shift": 0.0, "ωB97M-V zero-point energy": -11.7, "heating to 298 K": -1.2}, "ωB97M-V_entropy_at_298_K_J_per_mol_K": -3, "ωB97M-V_Gibbs_energy_at_1_bar_kJ_per_mol": {"298 K": 162, "500 K": 161, "700 K": 160}, "D3(BJ)_dispersion's_part_of_PBE0's_value_kJ_per_mol": 7.1}, "saddle_in_ωB97M-V_with_PBE0's_charges_and_orders": {"imaginary_wavenumber_cm⁻¹": 238, "breaking": [{"bond": "C–H", "length_Å": 1.86, "order": 0.18}, {"bond": "Mo–O", "length_Å": 2.247, "order": 0.29}], "forming": [{"bond": "Mo–H", "length_Å": 1.745, "order": 0.59}], "moving_hydrogen's_intrinsic_charge_e": -0.17, "centre's_intrinsic_charge_e": 1.69, "atoms_Å": "Mo 0.000 0.000 0.000; O 1.051 0.842 1.018; C 3.156 0.715 -2.609; C 2.664 0.169 -1.283; C 3.308 -1.157 -0.919; O 1.252 -0.016 -1.383; H 2.660 1.655 -2.846; H 2.951 0.003 -3.409; H 4.231 0.892 -2.569; H 2.846 0.894 -0.484; H 4.388 -1.039 -0.828; H 2.917 -1.524 0.029; H 3.101 -1.899 -1.690; C -1.041 0.837 -3.520; C -1.983 0.592 -2.351; C -3.252 -0.119 -2.796; O -1.349 -0.189 -1.370; H -0.733 -0.116 -3.952; H -0.146 1.362 -3.192; H -1.536 1.429 -4.290; H -2.249 1.565 -1.911; H -3.793 0.476 -3.532; H -2.995 -1.080 -3.244; H -3.913 -0.309 -1.950; C -1.362 2.221 2.379; C -1.955 1.173 1.485; C -3.240 1.489 0.777; O -1.590 -0.020 1.588; H -0.327 1.982 2.604; H -1.443 3.213 1.944; H -1.943 2.204 3.306; H -0.849 1.524 0.031; H -3.236 2.489 0.350; H -4.030 1.446 1.532; H -3.440 0.740 0.018; C 0.061 -3.930 1.552; C -0.796 -2.717 1.236; C -1.980 -3.056 0.350; O 0.045 -1.772 0.585; H 0.912 -3.646 2.169; H 0.434 -4.376 0.630; H -0.526 -4.677 2.087; H -1.149 -2.268 2.166; H -1.634 -3.488 -0.590; H -2.557 -2.162 0.124; H -2.628 -3.779 0.849"}}, "rates": {"method": "Transition-state theory for this one path, with no tunnelling or recrossing. It's capped where the step or its reverse would outrun the collisions of hard spheres 5 Å across. It's the forward rate alone, in the high-pressure limit, so a small molecule at a reactor's pressure can be far slower, and a surface far faster. The rates aren't checked against measurements, and an error of 10 kJ/mol changes one 8-fold at 300 °C. The methods share their entropies, whose error can be tenfold too, and isn't in the spread.", "200 °C": {"log10_of_the_rate_per_s": {"ωB97M-V": -4.8, "PBE0-D3(BJ)": -5.6, "r²SCAN-D4": -4.3, "ωB97M(2)": -4.6}, "spread_across_methods_in_powers_of_ten": 1.4, "in_ωB97M-V": {"set_by": "the saddle", "ΔH_kJ_per_mol": 160, "log10_of_the_prefactor_of_exp(−ΔH/RT)_per_s": 12.9}}, "300 °C": {"log10_of_the_rate_per_s": {"ωB97M-V": -1.6, "PBE0-D3(BJ)": -2.3, "r²SCAN-D4": -1.1, "ωB97M(2)": -1.4}, "spread_across_methods_in_powers_of_ten": 1.1, "in_ωB97M-V": {"set_by": "the saddle", "ΔH_kJ_per_mol": 160, "log10_of_the_prefactor_of_exp(−ΔH/RT)_per_s": 13.0}}, "400 °C": {"log10_of_the_rate_per_s": {"ωB97M-V": 0.7, "PBE0-D3(BJ)": 0.1, "r²SCAN-D4": 1.1, "ωB97M(2)": 0.8}, "spread_across_methods_in_powers_of_ten": 1.0, "in_ωB97M-V": {"set_by": "the saddle", "ΔH_kJ_per_mol": 159, "log10_of_the_prefactor_of_exp(−ΔH/RT)_per_s": 13.1}}}, "species": [{"species": "MoO(OiPr)4", "name": "tetraisopropoxooxomolybdenum", "formula": "C12H28MoO5", "spin": "singlet", "starts_relaxed": {"by the learned potential": 48, "by DFT, until clearly higher": 3}, "in_PBE0-D3(BJ)": {"bonds_to_the_centre": [{"ligand": "O", "count": 1, "distances_Å": {"Mo–O": 1.667}, "bond_order": 1.83, "relaxed_force_constant_N_per_m": 848, "ligand's_intrinsic_charge_e": -0.52}, {"ligand": "OiPr", "count": 2, "distances_Å": {"Mo–O": 1.903}, "bond_order": 0.78, "relaxed_force_constant_N_per_m": 296, "ligand's_intrinsic_charge_e": -0.38}, {"ligand": "OiPr", "count": 2, "distances_Å": {"Mo–O": 1.873}, "bond_order": 0.88, "relaxed_force_constant_N_per_m": 335, "ligand's_intrinsic_charge_e": -0.29}], "angles_degrees": {"O–Mo–O": [84, 88, 102, 111, 137, 157]}, "centre's_charge_e": {"intrinsic": 1.86, "Bader": 2.81}, "dipole_moment_D": 3.33, "highest_filled_level_eV": -7.74, "orbital_gap_eV": 5.18, "zero_point_energy_kJ_per_mol": 1041.2, "entropy_at_298_K_J_per_mol_K": 686, "strongest_harmonic_infrared_bands_[cm⁻¹,km/mol]": [[616, 231], [629, 258], [1010, 653], [1147, 363], [1191, 265]], "atoms_Å": "Mo 0.000 0.000 0.000; O -0.294 1.350 -0.932; C 2.020 -0.747 -2.918; C 1.930 -1.606 -1.674; C 2.113 -3.081 -1.967; O 0.676 -1.435 -1.050; H 2.993 -0.870 -3.399; H 1.891 0.307 -2.670; H 1.242 -1.030 -3.631; H 2.703 -1.276 -0.967; H 1.349 -3.424 -2.667; H 3.094 -3.267 -2.408; H 2.027 -3.667 -1.051; C 2.455 -1.497 2.029; C 2.496 -0.012 1.726; C 3.908 0.505 1.549; O 1.757 0.309 0.570; H 3.023 -1.709 2.937; H 1.429 -1.830 2.192; H 2.889 -2.075 1.211; H 2.004 0.522 2.551; H 4.409 -0.029 0.739; H 4.484 0.361 2.465; H 3.897 1.567 1.306; C -2.206 1.881 2.212; C -1.680 0.482 2.461; C -1.508 0.175 3.933; O -0.430 0.311 1.827; H -2.318 2.066 1.142; H -1.515 2.623 2.618; H -3.179 2.015 2.688; H -2.381 -0.238 2.017; H -0.809 0.881 4.387; H -2.464 0.251 4.456; H -1.116 -0.834 4.072; C -1.473 -2.983 1.119; C -1.995 -2.279 -0.119; C -3.501 -2.366 -0.243; O -1.624 -0.921 -0.147; H -0.384 -2.939 1.160; H -1.764 -4.035 1.101; H -1.880 -2.531 2.026; H -1.522 -2.734 -1.000; H -3.981 -1.926 0.635; H -3.818 -3.407 -0.323; H -3.842 -1.828 -1.127"}}, {"species": "Mo(O)H(OiPr)3", "name": "hydridotriisopropoxooxomolybdenum", "formula": "C9H22MoO4", "spin": "singlet", "starts_relaxed": {"by the learned potential": 68, "by DFT, until clearly higher": 2}, "in_PBE0-D3(BJ)": {"bonds_to_the_centre": [{"ligand": "O", "count": 1, "distances_Å": {"Mo–O": 1.666}, "bond_order": 1.84, "relaxed_force_constant_N_per_m": 852, "ligand's_intrinsic_charge_e": -0.52}, {"ligand": "H", "count": 1, "distances_Å": {"Mo–H": 1.699}, "bond_order": 0.75, "relaxed_force_constant_N_per_m": 201, "ligand's_intrinsic_charge_e": -0.22}, {"ligand": "OiPr", "count": 2, "distances_Å": {"Mo–O": 1.878}, "bond_order": 0.88, "relaxed_force_constant_N_per_m": 328, "ligand's_intrinsic_charge_e": -0.32}, {"ligand": "OiPr", "count": 1, "distances_Å": {"Mo–O": 1.853}, "bond_order": 0.92, "relaxed_force_constant_N_per_m": 379, "ligand's_intrinsic_charge_e": -0.28}], "angles_degrees": {"H–Mo–O": [76, 77, 104, 140], "O–Mo–O": [89, 98, 104, 116, 144]}, "centre's_charge_e": {"intrinsic": 1.67, "Bader": 2.59}, "dipole_moment_D": 3.58, "highest_filled_level_eV": -7.82, "orbital_gap_eV": 5.73, "zero_point_energy_kJ_per_mol": 804.4, "entropy_at_298_K_J_per_mol_K": 601, "strongest_harmonic_infrared_bands_[cm⁻¹,km/mol]": [[623, 192], [1007, 175], [1022, 321], [1032, 178], [1155, 370]], "atoms_Å": "Mo 0.000 0.000 0.000; O -1.522 -0.295 0.609; H 0.142 -1.064 -1.317; C 2.645 -3.141 0.940; C 1.348 -2.741 0.268; C 0.197 -3.656 0.629; O 1.043 -1.419 0.652; H 3.448 -2.457 0.665; H 2.933 -4.151 0.643; H 2.529 -3.119 2.026; H 1.487 -2.750 -0.822; H 0.412 -4.681 0.323; H 0.027 -3.641 1.707; H -0.719 -3.331 0.134; C 3.137 1.434 -0.194; C 2.462 1.241 1.152; C 2.792 2.347 2.130; O 1.059 1.182 1.003; H 2.916 0.603 -0.868; H 2.793 2.359 -0.661; H 4.221 1.487 -0.074; H 2.773 0.273 1.571; H 3.866 2.376 2.324; H 2.272 2.186 3.075; H 2.485 3.314 1.727; C -1.924 0.708 -3.159; C -0.489 1.081 -2.857; C -0.106 2.439 -3.407; O -0.291 1.104 -1.460; H -2.162 -0.267 -2.732; H -2.604 1.446 -2.731; H -2.088 0.666 -4.238; H 0.180 0.318 -3.273; H -0.751 3.213 -2.987; H -0.213 2.451 -4.493; H 0.929 2.679 -3.158"}}, {"species": "Me2CO", "name": "acetone", "formula": "C3H6O", "smiles": "CC(C)=O", "spin": "singlet"}], "run_times": ["search over shapes, conformers and spins, with the learned potential OrbMol-v2, 3 runs (10 to 46 atoms): 17 to 1,142 s each on 4 vCPUs (AMD EPYC, Intel Xeon).", "PBE0-D3(BJ) relaxations and vibrations, in the DFT code, 2 runs (36 to 46 atoms): 792 to 1,542 s each on 16 vCPUs (AMD EPYC).", "single points in four functionals, with PBE0's charges and bond orders, in the DFT code, 4 runs (36 to 46 atoms): 307 to 538 s each on 16 vCPUs (AMD EPYC).", "PBE0-D3(BJ) relaxations and vibrations, in the DFT code (10 atoms): 15 s on 4 vCPUs (AMD EPYC).", "single points in four functionals, with PBE0's charges and bond orders, in the DFT code (10 atoms): 29 s on 4 vCPUs (AMD EPYC).", "PBE0 single points without and with spin–orbit coupling, in the DFT code, 4 runs (36 to 46 atoms): 48 to 109 s each on 16 vCPUs (AMD EPYC, Intel Xeon).", "PBE0 single points without and with spin–orbit coupling, in the DFT code (10 atoms): 5 s on 4 vCPUs (AMD EPYC).", "search for the saddle point, with the learned potential OrbMol-v2 (46 atoms): 3,638 s on 4 vCPUs (AMD EPYC).", "PBE0-D3(BJ) saddle search and vibrations, in the DFT code (46 atoms): 3,108 s on 16 vCPUs (AMD EPYC).", "ωB97M-V saddle search, relaxations and vibrations, in the DFT code (46 atoms): 91 s on one H200."]}